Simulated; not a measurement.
{"formula": "Ba2GaAsTe5", "space_group": "Cmc2_1", "property": "electric field gradients and quadrupole couplings", "method": {"name": "r²SCAN+rVV10", "program": "dft", "known_error": "In our tests on 74 crystals, 83 quadrupole couplings of various elements lay typically 10% from the measured ones, and within 25% four times in five, though small ones can be far off."}, "notes": ["The gradients are for atoms at rest. Vzz is the tensor's principal value of largest size. A coupling is the size of eQVzz/h, for the isotope's tabulated quadrupole moment Q (Stone, IAEA, INDC(NDS)-0833, 2021). A site's number counts its element's sites in the structure's order.", "Spin–orbit coupling is left out, which can move the gradients at and beside Te. In our tests it moved some heavy elements' by next to nothing, and Bi's in Bi₂Se₃ by over half.", "The remaining notes are on the crystal's structure and ground state.", "Without spin–orbit coupling, a narrow gap in r²SCAN+rVV10 of a compound of Sb, Te, Hg or Tl can be too wide as well as too narrow."], "caution": "Some of these results are doubtful; see the notes after them.", "structure": {"cell": {"a": 4.42, "b": 20.25, "c": 13.704}, "sites": [["Ba", "4a", 0, 0.1122, 0], ["Ba", "4a", 0, 0.1303, 0.3834], ["Ga", "4a", 0, 0.4325, 0.2433], ["As", "4a", 0, 0.2169, 0.6654], ["Te", "4a", 0, 0.0493, 0.6345], ["Te", "4a", 0, 0.2809, 0.0311], ["Te", "4a", 0, 0.3096, 0.3131], ["Te", "4a", 0, 0.3475, 0.6898], ["Te", "4a", 0, 0.5014, 0.4031]], "relaxed_in": "r²SCAN+rVV10", "starting_structure": "a calculated one from the Alexandria database"}, "values": {"sites": {"Ba1": {"Vzz_1e21_V_per_m2": -7.34, "asymmetry": 0.36, "isotope": "137Ba", "quadrupole_coupling_size_MHz": 41.9, "highest_NQR_line_MHz": 21.4}, "Ba2": {"Vzz_1e21_V_per_m2": 2.84, "asymmetry": 0.88, "isotope": "137Ba", "quadrupole_coupling_size_MHz": 16.2, "highest_NQR_line_MHz": 9.11}, "Ga": {"Vzz_1e21_V_per_m2": -2.24, "asymmetry": 0.63, "isotope": "69Ga", "quadrupole_coupling_size_MHz": 9.28, "highest_NQR_line_MHz": 4.94}, "As": {"Vzz_1e21_V_per_m2": -7.41, "asymmetry": 0.51, "Vzz_axis": "along b (towards a neighbouring Te)", "isotope": "75As", "quadrupole_coupling_size_MHz": 55.7, "highest_NQR_line_MHz": 29.1}, "Te1": {"Vzz_1e21_V_per_m2": -34.3, "asymmetry": 0.95}, "Te2": {"Vzz_1e21_V_per_m2": -42.9, "asymmetry": 0.49}, "Te3": {"Vzz_1e21_V_per_m2": 9.08, "asymmetry": 0.65}, "Te4": {"Vzz_1e21_V_per_m2": 58.6, "asymmetry": 0.18}, "Te5": {"Vzz_1e21_V_per_m2": 35.5, "asymmetry": 0.18}}}, "ground_state": {"method": "r²SCAN+rVV10", "program": "dft", "energy_above_hull_meV_per_atom": 42, "magnetic_order": "none"}, "notes_on_the_results": {"notes": ["By Löwdin's projections, As's p orbital along the axis of Vzz holds 0.99 electrons, and the two across it 0.95 each on average. These counts move charge from anions to cations, so they compare only between sites with like neighbours, and to about 0.03 electron. In our tests an imbalance of under 0.2 electron followed the gradient poorly.", "Where the asymmetry is near 1, Vzz's sign and axis say little.", "The remaining notes are on the crystal's structure and ground state.", "The crystal lies 42 meV per atom above another structure of this formula, one built by analogy with a form of Ba₂GaAsSe₅, in space group Pnma."]}, "run_times": {"this_property": ["r²SCAN+rVV10 single point with electric field gradients (18 atoms, 81 k-points): 36 s on 16 vCPUs (AMD EPYC).", "r²SCAN+rVV10 single point (18 atoms, 81 k-points): 21 s on 16 vCPUs (AMD EPYC).", "Together these used 15 vCPU-minutes."]}}